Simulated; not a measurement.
{"formula": "PaP2S6", "space_group": "P4_2/m", "property": "magnetic ground state among collinear orders", "method": {"name": "r²SCAN+rVV10", "program": "dft", "known_error": "On compounds of Ce, Yb and the actinides in our tests, it told rightly whether a magnet has a net moment or is an antiferromagnet in 29 of 41, and gave moments to 30 of 43 that have no magnetic order. Its competing phases and elements may have used any of our builds. Put on one zero, their energies agreed within 0.13 meV per atom in nine of ten, but about one magnetic run in fifty ended in another state."}, "notes": ["The moments are spins alone, and a site's is that within a sphere whose radius is about 0.4 of its atom's shortest bond.", "The values with spin–orbit coupling rest on a further run, with no atom moved and the spins started along c. All the others leave it out.", "Few compounds of Pa have been made, so a missing competing phase is likelier than usual.", "A partly filled 5f shell has several states in r²SCAN, and a calculation can end in one that is up to 0.1 eV per atom above the lowest, with another gap and another ranking of the magnetic orders.", "The moments on protactinium are the spins alone, without the orbital moment, which opposes the spin and is usually as large or larger. The real moments on protactinium, and their order, may be quite different, or they may vanish.", "r²SCAN puts the filled 5f levels of protactinium too high and the empty ones too low, so the real gap may be much wider than r²SCAN's.", "With spin–orbit coupling a gap in r²SCAN+rVV10 is usually too narrow, so it needn't be nearer the real one than the gap without."], "caution": "Some of these results are doubtful; see the notes after them.", "values": {"magnetic_order": "ferromagnetic", "kind_of_order_is_decided_in_this_method": false, "net_moment_μB_per_formula_unit": 1.0, "magnetisation_T": 0.05, "site_moments_μB": {"Pa": 0.92}, "with_spin_orbit": {"sizes_of_spin_moments_μB": {"Pa": 0.85}, "net_spin_moment_μB_per_formula_unit": 0.93}, "without_it_on_the_same_k_points": {"sizes_of_spin_moments_μB": {"Pa": 0.92}, "net_spin_moment_μB_per_formula_unit": 1.0}, "list_of_orders": [{"order": "parallel spins", "energy_meV_per_magnetic_atom": 0}, {"order": "spins opposed in half of the Pa–Pa pairs at 4.90 Å and none at 6.87 Å", "energy_meV_per_magnetic_atom": 0.1}, {"order": "spins opposed in half of the Pa–Pa pairs at 4.90 Å and half at 6.87 Å", "energy_meV_per_magnetic_atom": 0.2}, {"order": "spins opposed in all of the Pa–Pa pairs at 4.90 Å and none at 6.87 Å", "energy_meV_per_magnetic_atom": 0.2}]}, "structure": {"cell": {"a": 6.866, "c": 9.795}, "sites": [["Pa", "2e", 0, 0, 0.25], ["P", "4j", 0.0623, 0.3489, 0], ["S", "4j", 0.1788, 0.8267, 0], ["S", "8k", 0.2193, 0.3225, 0.1723]], "relaxed_in": "r²SCAN+rVV10", "starting_structure": "a guess, made by putting other elements into another crystal's structure, and relaxing or resizing it with learned potentials"}, "ground_state": {"method": "r²SCAN+rVV10", "program": "dft", "energy_above_hull_meV_per_atom": 0}, "notes_on_the_results": {"notes": ["By their coarse meshes of k-points, the list's energies can be several meV off.", "The lowest orders that were compared lie within 1 meV per magnetic atom of each other, so in this method the crystal would order only below about 10 K, if at all, unless other pairs of spins couple more strongly.", "The magnetic order is undecided, since the lowest states are too close to rank with confidence. One of them has opposed spins and no net moment, and the values are for another.", "This is the lowest state found from ten collinear starts. The list's distances and energies, per Pa, are from rougher runs with fewer k-points, on the structure relaxed from parallel spins. With the full k-points, and relaxed only where that promised a gain, the best other state of short period (spins opposed in all of the pairs at 4.90 Å and none at 6.87 Å) lies 0.2 meV per Pa higher. An order that turns over less often, as with two layers up and two down, or unevenly, as with one spin in four, lies closer to parallel spins, at +0.1 meV per Pa with the full k-points, but isn't counted as the best other state. The gap depends on the order: in r²SCAN+rVV10 and on the same k-points, another state, with opposed spins and no net moment, has a gap that is 0.06 eV wider. In the rougher runs, an opposed order at +0.2 meV per Pa has a gap in r²SCAN+rVV10 that is 0.21 eV wider than parallel spins'. The list leaves out further states, from +0.3 up."]}}